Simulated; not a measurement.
{"formula": "YPO4", "space_group": "I4_1/amd", "property": "the optical frequencies, with the atoms that move in each", "method": {"name": "lattice dynamics at Γ, starting from the crystal as relaxed in r²SCANh", "program": "our DFT code", "run_in": "r²SCANh", "as_run": ["Our DFT code calculated the vibrations at Γ by perturbation theory in r²SCANh, for the relaxed crystal."], "in_general": "The harmonic frequencies at the zone centre of the primitive cell are calculated in the ground state's own method and magnetic order, for a metal or an insulator. They leave out the longitudinal shift, anharmonicity and the rest of the zone, so they can't show that a crystal is stable. Against 15 or more crystals' measurements, r²SCAN's and HSE06's highest frequency was typically 2 or 3% off, more if soft. Our DFT code gives the force constants, or VASP the forces on displaced atoms, from which our own scripts take them. The scripts impose the crystal's symmetry and the acoustic sum rule, and find the modes."}, "notes": ["Our DFT code calculated the vibrations at Γ by perturbation theory in r²SCANh, for the relaxed crystal."], "values": {"lowest_optical_vibration_at_Γ_in_cm⁻¹": 119, "highest_vibration_at_Γ_without_the_longitudinal_shift_in_cm⁻¹": 1074}, "structure": {"origin_choice": 2, "cell": {"a": 6.892, "c": 6.012}, "sites": [["Y", "4a", 0, 0.75, 0.125], ["P", "4b", 0, 0.25, 0.375], ["O", "16h", 0, 0.0756, 0.2158]], "relaxed_in": "r²SCANh", "starting_structure": "a measured one from the Crystallography Open Database"}, "notes_on_the_results": {"notes": ["Optical vibrations at Γ in cm⁻¹, each with the element that has the largest share of its kinetic energy: 119 (100% O), 156 (×2, 52% O), 185 (83% Y), 209 (×2, 57% Y), 224 (×2, 48% Y), 233 (100% O), 296 (×2, 69% O), 303 (49% Y), 313 (60% O), 333 (100% O), 338 (×2, 94% O), 419 (100% O), 488 (100% O), 522 (×2, 72% O), 558 (100% O), 582 (×2, 78% O), 638 (66% O), 660 (71% O), 997 (100% O), 1004 (×2, 59% O), 1010 (100% O), 1036 (×2, 59% O), 1073 (60% O), 1074 (54% O). In a polar crystal these are the transverse frequencies.", "Each element's frequency in cm⁻¹, if one of its atoms moved in every primitive cell, all in step, with the other atoms held, as a root mean square over sites and directions: Y 208, P 746 and O 603. The root mean square of all the frequencies at Γ, with the three acoustic ones as zero, is 585 cm⁻¹."]}, "run_times": {"this_calculation": ["Our DFT code, r²SCANh DFPT Γ-point phonons with their ground state (12 atoms, 4×4×4 k-mesh): 6.8 min on 16 vCPUs (Intel Xeon)."]}}